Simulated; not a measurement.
{"formula": "K2PbP4O12", "space_group": "I-4", "property": "Raman spectrum", "method": {"name": "harmonic modes at Γ, from force constants, Born charges and Raman tensors by perturbation theory in r²SCAN, with Placzek's formula for a powder's areas at 532 nm and 300 K, off resonance", "program": "The DFT code, with our own scripts for the modes, their symmetries and their areas", "known_error": "In our tests on 40 insulators, half of 110 measured Raman lines were met within 1.4%, and nine in ten within 7%; the line of largest area was the one that is measured strongest in 8 of 10 crystals (whose spectra we took from memory), and no efficiency was set against a measured one."}, "notes": ["Strongest means of largest area. Widths aren't calculated, and a narrow line may stand taller.", "Only a few kinds of bond are examined in naming a mode's motion, so it may also stretch others.", "The vibrations are calculated without spin–orbit coupling, which can shift them with such heavy atoms.", "Stability away from Γ wasn't calculated.", "The remaining notes are on the crystal's structure and ground state.", "The gap in r²SCAN is typically 20 to 30% too narrow, by our tests.", "With spin–orbit coupling a gap in r²SCAN is usually too narrow, so it needn't be nearer the real one than the gap without."], "caution": "The crystal's structure or ground state is in some doubt; see the notes after the results.", "values": {"lines_allowed_by_symmetry": 40, "strongest_line_cm-1": 1150, "strongest_line_percent_of_area": 22, "strongest_line_efficiency_1e-9_per_cm_per_sr": 58, "total_efficiency_1e-9_per_cm_per_sr": 260, "lines": [{"frequency_cm-1": 62, "symmetry": "E", "area_percent_of_strongest": 13, "kinetic_energy_and_motion": "K 73%, Pb 16%"}, {"frequency_cm-1": 67, "symmetry": "B", "area_percent_of_strongest": 10, "kinetic_energy_and_motion": "Pb 63%, K 17%"}, {"frequency_cm-1": 92, "symmetry": "E", "area_percent_of_strongest": 5, "kinetic_energy_and_motion": "O 49%, Pb 30%, P 16%"}, {"frequency_cm-1": 95, "symmetry": "A", "area_percent_of_strongest": 3, "kinetic_energy_and_motion": "O 47%, K 39%; bends P₄O₁₂ groups"}, {"frequency_cm-1": 106, "symmetry": "E", "area_percent_of_strongest": 11, "kinetic_energy_and_motion": "O 38%, K 35%"}, {"frequency_cm-1": 109, "symmetry": "B", "area_percent_of_strongest": 6, "kinetic_energy_and_motion": "K 51%, O 43%"}, {"frequency_cm-1": 120, "symmetry": "B", "area_percent_of_strongest": 5, "kinetic_energy_and_motion": "O 72%; bends P₄O₁₂ groups"}, {"frequency_cm-1": 126, "symmetry": "A", "area_percent_of_strongest": 12, "kinetic_energy_and_motion": "O 61%, P 31%; turns P₄O₁₂ groups"}, {"frequency_cm-1": 141, "symmetry": "E", "area_percent_of_strongest": 4, "kinetic_energy_and_motion": "O 73%, K 16%; bends P₄O₁₂ groups"}, {"frequency_cm-1": 151, "symmetry": "B", "area_percent_of_strongest": 1, "kinetic_energy_and_motion": "O 93%; bends P₄O₁₂ groups"}, {"frequency_cm-1": 152, "symmetry": "A", "area_percent_of_strongest": "<1", "kinetic_energy_and_motion": "K 52%, O 43%"}, {"frequency_cm-1": 156, "symmetry": "E", "area_percent_of_strongest": "<1", "kinetic_energy_and_motion": "K 57%, O 31%"}, {"frequency_cm-1": 189, "symmetry": "B", "area_percent_of_strongest": 6, "kinetic_energy_and_motion": "O 64%, P 31%; bends P₄O₁₂ groups"}, {"frequency_cm-1": 193, "symmetry": "A", "area_percent_of_strongest": 25, "kinetic_energy_and_motion": "O 88%; bends P₄O₁₂ groups"}, {"frequency_cm-1": 284, "symmetry": "E", "area_percent_of_strongest": 8, "kinetic_energy_and_motion": "O 94%; bends P₄O₁₂ groups"}, {"frequency_cm-1": 311, "symmetry": "B", "area_percent_of_strongest": 10, "kinetic_energy_and_motion": "O 97%; bends P₄O₁₂ groups"}, {"frequency_cm-1": 330, "symmetry": "A", "area_percent_of_strongest": 22, "kinetic_energy_and_motion": "O 90%; bends P₄O₁₂ groups"}, {"frequency_cm-1": 337, "symmetry": "E", "area_percent_of_strongest": 12, "kinetic_energy_and_motion": "O 89%; bends P₄O₁₂ groups"}, {"frequency_cm-1": 354, "symmetry": "B", "area_percent_of_strongest": 15, "kinetic_energy_and_motion": "O 87%; bends P₄O₁₂ groups"}, {"frequency_cm-1": 364, "symmetry": "A", "area_percent_of_strongest": 4, "kinetic_energy_and_motion": "O 69%, P 31%; bends P₄O₁₂ groups"}, {"frequency_cm-1": 399, "symmetry": "E", "area_percent_of_strongest": 6, "kinetic_energy_and_motion": "O 85%; bends P₄O₁₂ groups"}, {"frequency_cm-1": 437, "symmetry": "A", "area_percent_of_strongest": 1, "kinetic_energy_and_motion": "O 70%, P 30%; bends P₄O₁₂ groups"}, {"frequency_cm-1": 481, "symmetry": "A", "area_percent_of_strongest": 4, "kinetic_energy_and_motion": "O 68%, P 32%; bends P₄O₁₂ groups"}, {"frequency_cm-1": 491, "symmetry": "B", "area_percent_of_strongest": "<1", "kinetic_energy_and_motion": "O 69%, P 31%; bends P₄O₁₂ groups"}, {"frequency_cm-1": 501, "symmetry": "E", "area_percent_of_strongest": 1, "kinetic_energy_and_motion": "O 70%, P 30%; bends P₄O₁₂ groups"}, {"frequency_cm-1": 547, "symmetry": "E", "area_percent_of_strongest": "<1", "kinetic_energy_and_motion": "O 70%, P 29%; bends P₄O₁₂ groups"}, {"frequency_cm-1": 573, "symmetry": "A", "area_percent_of_strongest": 20, "kinetic_energy_and_motion": "O 97%; bends P₄O₁₂ groups"}, {"frequency_cm-1": 583, "symmetry": "B", "area_percent_of_strongest": "<1", "kinetic_energy_and_motion": "O 74%, P 26%; bends P₄O₁₂ groups"}, {"frequency_cm-1": 650, "symmetry": "A", "area_percent_of_strongest": 59, "kinetic_energy_and_motion": "O 54%, P 46%; stretches P–O symmetrically"}, {"frequency_cm-1": 705, "symmetry": "E", "area_percent_of_strongest": 4, "kinetic_energy_and_motion": "P 52%, O 48%; stretches P–O"}, {"frequency_cm-1": 793, "symmetry": "B", "area_percent_of_strongest": 2, "kinetic_energy_and_motion": "P 64%, O 36%; stretches P–O"}, {"frequency_cm-1": 868, "symmetry": "A", "area_percent_of_strongest": "<1", "kinetic_energy_and_motion": "O 89%; stretches P–O antisymmetrically"}, {"frequency_cm-1": 954, "symmetry": "E", "area_percent_of_strongest": 11, "kinetic_energy_and_motion": "O 82%, P 18%; stretches P–O"}, {"frequency_cm-1": 996, "symmetry": "B", "area_percent_of_strongest": 1, "kinetic_energy_and_motion": "O 88%; stretches P–O"}, {"frequency_cm-1": 1063, "symmetry": "B", "area_percent_of_strongest": 8, "kinetic_energy_and_motion": "O 80%, P 20%; stretches P–O symmetrically"}, {"frequency_cm-1": 1097, "symmetry": "E", "area_percent_of_strongest": 38, "kinetic_energy_and_motion": "O 76%, P 24%; stretches P–O symmetrically"}, {"frequency_cm-1": 1150, "symmetry": "A", "area_percent_of_strongest": 100, "kinetic_energy_and_motion": "O 69%, P 31%; stretches P–O symmetrically"}, {"frequency_cm-1": 1241, "symmetry": "A", "area_percent_of_strongest": 7, "kinetic_energy_and_motion": "O 54%, P 46%; stretches P–O antisymmetrically"}, {"frequency_cm-1": 1242, "symmetry": "E", "area_percent_of_strongest": 5, "kinetic_energy_and_motion": "O 53%, P 47%; stretches P–O antisymmetrically"}, {"frequency_cm-1": 1244, "symmetry": "B", "area_percent_of_strongest": 4, "kinetic_energy_and_motion": "O 52%, P 48%; stretches P–O antisymmetrically"}], "optical_modes_by_where_symmetry_allows_them": {"Raman": "13A", "Raman and infrared": "13B + 14E"}, "mean_electronic_permittivity": 2.61}, "structure": {"cell": {"a": 7.423, "c": 10.276}, "sites": [["K", "4e", 0, 0, 0.1729], ["Pb", "2c", 0, 0.5, 0.25], ["P", "8g", 0.1577, 0.2214, 0.5351], ["O", "8g", 0.0557, 0.8019, 0.562], ["O", "8g", 0.1105, 0.6959, 0.0381], ["O", "8g", 0.1919, 0.7578, 0.3348]], "relaxed_in": "r²SCAN", "starting_structure": "a calculated one from the Materials Cloud three-dimensional crystals database, as copied in the data set Massive Atomic Diversity"}, "ground_state": {"method": "r²SCAN", "program": "dft", "energy_above_hull_meV_per_atom": 0, "magnetic_order": "none"}, "notes_on_the_results": {"notes": ["In the vibration at 1150 cm⁻¹, with the largest move of an atom taken as 0.1 Å, the first-order changes of length include −0.04 to +0.14 Å for P–O (1.48 to 1.62 Å long, and changing most at 1.49) and −0.04 to +0.01 Å for K–O (2.77 to 3.24 Å long, and changing most at 2.77).", "For the three strongest lines, the sites with at least 15% of the kinetic energy are: O3 (49%), P (31%) and O2 (20%) in the A line at 1150 cm⁻¹; P (46%), O2 (20%), O1 (18%) and O3 (17%) in the A line at 650 cm⁻¹; O3 (43%), O2 (29%) and P (24%) in the E line at 1097 cm⁻¹. An element's sites are numbered in the structure's order.", "Polar modes are given at their transverse frequencies, with only the Raman area that is scattered within about 15 cm⁻¹ of those. Their longitudinal and oblique waves scatter at other frequencies, up to 1314 cm⁻¹, and are left out of the lines, the total and the shares.", "The remaining notes are on the crystal's structure and ground state.", "Learned potentials relaxed some other structures of this formula and put them higher, and DFT didn't calculate them, so one may still be lower."]}, "run_times": {"this_property": ["r²SCAN DFPT Γ-point phonons, permittivity and Born charges with their ground state (19 atoms, 3×3×3 k-mesh, further k-points of its own for the field's response): 52 s on 16 vCPUs (AMD EPYC).", "r²SCAN DFPT Raman tensors and χ⁽²⁾ with their ground state (19 atoms, 3×3×3 k-mesh, further k-points of its own for the field's response): 28 s on 16 vCPUs (Intel Xeon).", "Together these used 21 vCPU-minutes."]}}